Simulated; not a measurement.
{"title": "Dissociative adsorption, on bare InAs(110): Hf(NMe₂)₄ dissociates at its bond to NMe₂", "sort": "dissociative adsorption", "process": "Steps of this sort occur in chemical vapour and atomic layer deposition. These molecules and this surface are one of many combinations that were calculated for comparison, and need not be a working process.", "equation": "Hf(NMe₂)₄ → Hf(NMe₂)₃* + NMe₂*", "notation": "A star marks what is bound to the surface. NMe₂ is dimethylamido.", "surface": "bare InAs(110)", "molecules": ["Hf(NMe₂)₄, tetrakis(dimethylamido)hafnium (TDMAH)"], "series": [{"series": "on several surfaces: Hf(NMe₂)₄ dissociates at its bond to NMe₂", "what_changes": "the surface", "here": "bare InAs(110)"}, {"series": "on bare InAs(110): M(NMe₂)₄ dissociates at its bond to NMe₂", "what_changes": "the central atom M", "here": "Hf"}, {"series": "on bare InAs(110): HfL₄ dissociates at its bond to L", "what_changes": "the ligand L", "here": "NMe₂"}], "method": {"slab": "The slab was cut from the bulk crystal, with 5 atomic layers and a bare, relaxed back. The lowest 2 are held. The cell has r²SCAN+rVV10's own lattice constants. For this record DFT relaxed all but the 24 held atoms of the slab's 60 (In₃₀As₃₀), in a periodic cell of 12.90 by 12.16 Å at 90° (1.57 nm²) that is 27.5 Å high.", "dft": "Plane-wave PAW DFT in our DFT code, with a cutoff of 510 eV (around which the plane waves fade out), a 2×2 mesh of k-points shifted from Γ by 0.5 and 0.5 of a step, Gaussian smearing of 0.01 eV and a dipole correction. Each gas is one molecule in a box, at the same cutoff. Structures were converged on r²SCAN+rVV10's own forces, to 0.03 eV/Å unless a doubt says otherwise, by our optimiser, in which a learned potential only chooses the next point. Each energy is then a single point with a search for lower electronic states, magnetic ones included. The values in HSE06-D3(BJ), rev-vdW-DF2, RPBE and ωB97M-V are such single points on r²SCAN+rVV10's structures, and not those methods' own minima or saddles. RPBE has no dispersion term, so can put a state that dispersion binds, as it does a large adsorbed molecule, far too high.", "search": "Paths were searched with the potential PET-MAD (PET-MAD-S 1.6, learned from r²SCAN without spin), with D3(BJ) added. From 4 choices of reacting atoms it relaxed 224 poses with the bonds half made, tried to climb from 36 of them to saddles, and drove the bonds from 20 other starts, and found 16 paths, repeats included. The choices were of these sorts: with the molecule's Hf brought to an As atom bonded to three In, and its N to an In atom bonded to three As, across the bond between those; with the molecule's Hf brought to an As atom bonded to four In, and its N to an In atom bonded to three As, across the bond between those. A second learned potential made 160 further searches for saddles and relaxed 200 poses of the adsorbed gas. The path that is given began as the second potential's proposal. 2 of the lowest paths were then tried in DFT. The record gives one that runs downhill from the gas if there is one, and otherwise the lowest, preferring those without side reactions. A lower path, or another reaction altogether, may exist. Any barrier between the gas and the path's start wasn't searched for in DFT.", "warnings": "The optimiser's points go through the program's interface for dynamics, which can warn of a trajectory's energy whenever the search jumps to an unrelated structure. A real change of electronic state at a given structure shows against its single point, and is then listed as a doubt."}, "known_errors": ["This sort of step missed our check against measurements. Against 2 measured activation energies of water's and methanol's sticking on Si(001), with zero-point terms added, r²SCAN+rVV10 was off by 0.45 eV on average (123% of their mean size), and too low in each. On the same structures the error was 0.27 eV (74%) in HSE06-D3(BJ), 0.33 eV (92%) in rev-vdW-DF2, 0.15 eV (40%) in RPBE. An apparent activation energy of sticking is only a rough measure of the saddle's energy from the gas. No precursor was checked.", "In 97 random steps of this kind, searched with one potential, a second search with twice the tries found a path more than 0.1 eV lower, or one with no barrier, in 16, where barriers averaged 0.9 eV. Three slower ones hadn't ended, and neither search can find a mechanism that wasn't among its routes.", "On our structures, mostly of non-metals, VASP's single points repeated 133 of r²SCAN+rVV10's barriers to 0.008 eV on average (1% of their mean size), and 159 reaction energies to 0.012 eV (1%). A finer k-mesh moved such values by under 0.01 eV on average (under 1%), and by 0.17 eV at most.", "Energies are electronic ones, extrapolated to no smearing, with no zero-point, thermal or entropy terms and no spin–orbit coupling. They hold for this slab and coverage, and the slab's size wasn't varied for this case."], "doubts": ["Some of these results are doubtful; see the notes after them."], "reacting_bonds": {"site_and_mechanism": "with the molecule's Hf brought to an As atom bonded to three In, and its N to an In atom bonded to three As, across the bond between those", "bonds_to_form": ["Hf61–As55", "N72–In49"], "bonds_to_break": ["Hf61–N72"], "bonds_free_to_break_or_stay": ["As55–In49"]}, "outcome": "No saddle was found, and the barrier is unknown. The atoms were dragged into the product's bonding, and fell out of it when they were let go.", "values": [{"quantity": "barrier", "definition": "No saddle was found, in r²SCAN+rVV10. The other methods didn't test that.", "eV": null}, {"quantity": "adsorption energy", "definition": "The energy of the adsorbed complex less that of the reactants apart. It's negative where the gas binds, before it reacts. Only places near the reacting sites were searched.", "eV": {"r²SCAN+rVV10": -1.93, "HSE06-D3(BJ)": -2.09, "rev-vdW-DF2": -1.39, "RPBE": 0.74, "ωB97M-V": -2.11}, "agreement": "The slab's 4 methods with dispersion agree on the sign, and span 0.72 eV, or 37% of r²SCAN+rVV10's value. RPBE, without dispersion, has the opposite sign to r²SCAN+rVV10."}, {"quantity": "reaction energy to the lowest product found", "definition": "The same equation's energy, to the lowest product of a separate search over sites and conformers, which a learned potential proposed and DFT relaxed. No path to that product was calculated. This case's series take this value. Its route or site, before it relaxed: with the molecule's Hf brought to an As atom bonded to three In, and its N to an In atom bonded to three As, across the bond between those. In it In49 is bonded to N72, As59, As43 and As55; As55 is bonded to In51, In40, In49 and Hf61; Hf61 is bonded to N81, N63, N90, As55 and C82; N72 is bonded to C73, C71 and In49.", "eV": {"r²SCAN+rVV10": -1.0, "HSE06-D3(BJ)": -1.33, "rev-vdW-DF2": -0.65, "RPBE": 1.1, "ωB97M-V": -1.13}, "agreement": "The slab's 4 methods with dispersion agree on the sign, and span 0.68 eV, or 68% of r²SCAN+rVV10's value. RPBE, without dispersion, has the opposite sign to r²SCAN+rVV10."}], "states": {"about": "All of these are r²SCAN+rVV10's, unless a key names another method. An atom's number is its place in the cell, and a bonded neighbour is any atom within about 1.3 times the sum of the covalent radii, which at a saddle can be a mere contact. Energies count from the surface before the step, with any arriving gas far away. A slab's gap and edges are those of the whole thin slab at its k-points, surface states and underside included, so they aren't the material's own. Those points omit Γ, so they can overstate even the slab's gap, and serve only to compare states. Where a molecule has no bound empty level, its LUMO is a state of its box. The dipole is the whole cell's, and is positive where its positive end is on top.", "in_order": [{"state": "the surface before the step", "is": "a minimum", "lengths_Å": {"As55–In49": 2.61}, "bonded_neighbours_Å": {"In49": "As43 2.60, As55 2.61, As59 2.61", "As55": "In51 2.61, In49 2.61, In40 2.66"}, "bader_charges_e": {"In49": 0.74, "As55": -0.68}, "gap_eV": {"r²SCAN+rVV10": 1.69, "HSE06-D3(BJ)": 2.0}, "band_edges_from_the_vacuum_eV": {"r²SCAN+rVV10": {"highest_filled": -5.4, "lowest_empty": -3.71}, "HSE06-D3(BJ)": {"highest_filled": -5.54, "lowest_empty": -3.54}}, "dipole_e_Å": 0.0}, {"state": "the arriving gas", "is": "a molecule of HfC₈H₂₄N₄", "lengths_Å": {"Hf61–N72": 2.03}, "bonded_neighbours_Å": {"Hf61": "N90 2.03, N63 2.03, N72 2.03, N81 2.04", "N72": "C71 1.44, C73 1.45, Hf61 2.03"}, "bader_charges_e": {"Hf61": 2.4, "N72": -1.27}, "homo_lumo_gap_eV": {"r²SCAN+rVV10": 4.44, "HSE06-D3(BJ)": 4.79}}, {"state": "the adsorbed complex", "is": "a minimum off the path, the lowest that was found with the gas whole, which may lie at another site", "energy_eV": -1.93, "lengths_Å": {"Hf61–N72": 2.01, "N63–In52": 2.31, "N90–In54": 2.35}, "bonded_neighbours_Å": {"In52": "N63 2.31, As56 2.61, As46 2.65, As58 2.65", "In54": "N90 2.35, As58 2.63, As60 2.63, As48 2.66", "Hf61": "N72 2.01, N81 2.04, N63 2.16, N90 2.19, C62 2.82, As58 2.97", "N63": "C62 1.46, C64 1.47, Hf61 2.16, In52 2.31", "N72": "C73 1.44, C71 1.45, Hf61 2.01", "N90": "C91 1.47, C89 1.47, Hf61 2.19, In54 2.35"}, "bader_charges_e": {"In52": 0.9, "In54": 0.9, "Hf61": 2.38, "N63": -1.26, "N72": -1.26, "N90": -1.26, "sum over the atoms from the gas": 0.11}, "gap_eV": {"r²SCAN+rVV10": 1.67, "HSE06-D3(BJ)": 2.0}, "dipole_e_Å": 0.81, "other_bonds_since_the_reactants": "In52–N63, In54–N90 and As58–Hf61 formed"}, {"state": "the path's start", "is": "a minimum", "energy_eV": -1.4, "lengths_Å": {"Hf61–As55": 2.85, "N72–In49": 2.24, "Hf61–N72": 2.35, "As55–In49": 2.63}}, {"state": "the path's end", "is": "no minimum, but the point to which the atoms were dragged", "energy_eV": -1.1, "lengths_Å": {"Hf61–As55": 2.77, "N72–In49": 2.16, "Hf61–N72": 2.85, "As55–In49": 2.67}}]}, "structures": {"about": "Positions in Å of the reacting groups and the atoms that hold them, with the vacuum along +z. The slab is periodic in its plane, so two bonded atoms may be printed a cell apart. The minima and saddles are r²SCAN+rVV10's.", "the path's start": "In40 6.46 3.11 12.68; As43 4.28 -1.53 12.79; In49 4.23 0.28 14.72; In51 8.71 0.38 14.34; As55 6.49 1.63 14.83; As59 2.10 1.77 15.09; Hf61 5.69 1.99 17.54; C62 5.68 1.09 20.61; N63 6.27 1.17 19.30; C64 7.65 0.73 19.28; H65 5.64 0.05 20.97; H66 6.26 1.66 21.35; H67 4.66 1.48 20.61; H68 8.28 1.32 19.96; H69 8.09 0.83 18.28; H70 7.75 -0.33 19.57; C71 3.61 -0.41 17.70; N72 4.77 -0.06 16.87; C73 5.74 -1.16 16.99; H74 3.88 -0.43 18.76; H75 2.81 0.32 17.55; H76 3.22 -1.40 17.44; H77 6.62 -0.97 16.36; H78 5.31 -2.12 16.68; H79 6.08 -1.26 18.03; C80 2.90 2.85 18.65; N81 4.03 3.11 17.78; C82 3.91 4.42 17.16; H83 3.01 1.89 19.16; H84 1.96 2.82 18.08; H85 2.80 3.63 19.41; H86 4.80 4.63 16.56; H87 3.02 4.45 16.50; H88 3.80 5.22 17.90; C89 8.22 3.95 16.71; N90 7.11 3.53 17.49; C91 7.03 4.33 18.70; H92 8.33 3.36 15.80; H93 8.10 5.03 16.40; H94 9.17 3.93 17.26; H95 6.17 4.04 19.32; H96 7.93 4.24 19.32; H97 6.90 5.40 18.46"}, "notes_on_the_results": {"doubts": ["Another proposed path, which might be lower, came to nothing in DFT. The path has a hump, at which no saddle was found."]}, "run_times": ["search for the step's paths with the learned potential PET-MAD and D3(BJ) (97 atoms): 4,162 s on 16 vCPUs (AMD EPYC).", "first guesses at the step's saddles with the learned potential PET-MAD and D3(BJ) (97 atoms): 403 s on 16 vCPUs (AMD EPYC).", "searches for saddles and their ends with a learned potential, and not DFT, 3 runs (97 atoms): 53 to 387 s each on one shared H100.", "turning groups about their bonds, with no energies: 2 s on 4 vCPUs (AMD EPYC).", "relaxations with a learned potential, and not DFT, 2 runs (97 atoms): 55 to 68 s each on one shared H100.", "checks of the proposed structures with the learned potential PET-MAD and D3(BJ), 2 runs (97 atoms): 30 to 103 s each on 8 vCPUs (AMD EPYC).", "r²SCAN+rVV10 relaxation in our DFT code, with the learned potential PET-MAD choosing the steps, 9 runs (60 to 97 atoms): 49 to 937 s each on 16 vCPUs (AMD EPYC, AMD EPYC 9755, Intel Xeon).", "r²SCAN+rVV10 single point in our DFT code, with a search for lower electronic states, 11 runs (60 to 97 atoms): 115 to 647 s each on 16 vCPUs (AMD EPYC, Intel Xeon, Intel Xeon 6975P-C).", "r²SCAN+rVV10 relaxation of a molecule in our DFT code, with the learned potential PET-MAD choosing the steps (37 atoms): 147 s on 16 vCPUs (AMD EPYC).", "r²SCAN+rVV10 single point of a molecule in our DFT code, with a search for lower electronic states (37 atoms): 45 s on 16 vCPUs (AMD EPYC).", "r²SCAN+rVV10 search for saddles and their ends in our DFT code, with the learned potential PET-MAD choosing the steps (97 atoms): 10,214 s on 16 vCPUs (AMD EPYC).", "search for the lowest product with the learned potential PET-MAD and D3(BJ) (97 atoms): 758 s on 16 vCPUs (AMD EPYC).", "rev-vdW-DF2 single point in our DFT code, with a search for lower electronic states, 3 runs (60 to 97 atoms): 76 to 306 s each on 16 vCPUs (AMD EPYC, AMD EPYC 9755).", "RPBE single point in our DFT code, with a search for lower electronic states, 3 runs (60 to 97 atoms): 66 to 349 s each on 16 vCPUs (AMD EPYC, Intel Xeon).", "HSE06-D3(BJ) single point in our DFT code, with a search for lower electronic states, 2 runs (97 atoms): 1,457 to 1,775 s each on 16 vCPUs (AMD EPYC, Intel Xeon).", "a run of our DFT code that needed more memory, 2 runs (97 atoms): 2,450 to 2,524 s each on 16 vCPUs (Intel Xeon).", "ωB97M-V single point in our DFT code, with a search for lower electronic states, 2 runs (97 atoms): 4,051 to 5,098 s each on 32 vCPUs (AMD EPYC 9755).", "rev-vdW-DF2 single point of a molecule in our DFT code, with a search for lower electronic states (37 atoms): 27 s on 16 vCPUs (AMD EPYC).", "RPBE single point of a molecule in our DFT code, with a search for lower electronic states (37 atoms): 30 s on 16 vCPUs (Intel Xeon).", "HSE06-D3(BJ) single point of a molecule in our DFT code, with a search for lower electronic states (37 atoms): 12 s on one H200.", "ωB97M-V single point of a molecule in our DFT code, with a search for lower electronic states (37 atoms): 19 s on one H200.", "HSE06-D3(BJ) single point in our DFT code, with a search for lower electronic states (60 atoms): 32 s on one H200.", "ωB97M-V single point in our DFT code, with a search for lower electronic states (60 atoms): 4,059 s on 16 vCPUs (Intel Xeon).", "r²SCAN+rVV10 force constants by finite differences in our DFT code, 3 runs (37 to 97 atoms): 729 to 3,148 s each on 16 vCPUs (AMD EPYC)."]}